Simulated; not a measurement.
{"material": "ZnO with Li on 4.17% of the cation sites and Al on 4.17% of the cation sites, stress-free", "series": ["ZnO with 2 Li on cation sites and 2 X on cation sites, in a cell of 48 formula units, stress-free: the element X changes", "ZnO with n Li on cation sites and n Al on cation sites, in a cell of 48 formula units, stress-free: the number n changes"], "method": "Plane-wave PAW DFT in our DFT code, with static nuclei, in a neutral periodic cell of 48 formula units, Zn44Li2Al2O48. Structures were searched with the learned potential PET-MAD, which also proposed the steps, and relaxed on r²SCAN+rVV10's forces at the k-point (¼, ¼, ¼). Values in r²SCAN, PBEsol and LDA are each relaxed again in that functional, on its own lattice, and HSE06's are single points on the r²SCAN+rVV10 structures. Energies, gaps and charges are taken on four k-points that include Γ, after a search for lower electronic states, which also tries spin in the main method, and in the others if the gap is narrow. A gap is between the last filled and the first empty level there, a defect's included. The smooth cutoff is centred at 570 eV, or 510 eV in HSE06. The cell's size and c/a are free, and it keeps its hexagonal or cubic shape. The cations are in one fixed quasi-random arrangement. Coordinations are Hoppe's effective ones, with their weighted bond lengths. The layered structure is the wurtzite's own cell, relaxed with each column's mean buckling held at zero, so it needn't be a minimum. Rock salt and zinc blende have a quasi-random arrangement of their own. Two cells' levels are lined up by the mean electrostatic potential at their O atoms. There is no vibrational, surface or interface energy.", "known_errors": ["The checks against measurements give mean differences, for r²SCAN+rVV10 unless another method is named. Our marks were set beforehand. A value's is in brackets, and changes between compositions or stresses have to be within 50% of their size, with 80% going the right way.", "The lattice constant a, against AlScN and GaScN films: 0.8% off on 13 values (mark 1%); the changes are 31% off; 9 of 9 go the right way. This met our marks.", "The ratio c/a, against AlScN, AlBN, GaScN and ZnMgO films: 0.9% off on 20 values (mark 1.5%); the changes are 33% off; 12 of 12 go the right way. This met our marks.", "The HSE06 gap, against AlScN, AlBN, AlYN and ZnMgO films: 12% off on 13 values (mark 10%); the changes are 39% off; 7 of 8 go the right way. This missed our marks.", "The dopant's share past which rock salt is lower than wurtzite, against where it first appears in films: 33% off on 4 values (mark 25%). This missed our marks. It's 49% against 35 to 40% in AlScN, 37% against 58% in ZnMgO, and 19% against 30% in AlCrN.", "Other dopants weren't checked, nor the effects of vacancies or strain.", "VASP's r²SCAN+rVV10 differs by 1% on 7 energies (of 339 meV per formula unit on average).", "In undoped crystals, on 33 energies (of 350 meV per formula unit on average), the differences from the RPA are 3% for r²SCAN+rVV10, 5% for r²SCAN, 9% for PBEsol, 6% for LDA and 4% for HSE06.", "A doped cell's stress-free phases are searched twice, the second time harder. So a lower form may remain.", "Another quasi-random arrangement of the dopants changed 36 energies between phases by 5% on average, and 27 meV per formula unit at most."], "energy_over_the_wurtzite_phase_meV_per_formula_unit": {"layered hexagonal (held flat)": {"r²SCAN+rVV10": 96.3, "r²SCAN": 107.3, "PBEsol": 107.6, "LDA": 108.2, "HSE06": 118.7, "methods_agree_on_the_sign": "yes"}, "rock salt": {"r²SCAN+rVV10": 131.0, "r²SCAN": 182.8, "PBEsol": 193.7, "LDA": 183.3, "HSE06": 236.0, "methods_agree_on_the_sign": "yes"}, "zinc blende": {"r²SCAN+rVV10": 24.4, "r²SCAN": 24.9, "PBEsol": 20.5, "LDA": 20.1, "HSE06": 30.2, "methods_agree_on_the_sign": "yes"}}, "lowest_of_these": {"r²SCAN+rVV10": "wurtzite", "r²SCAN": "wurtzite", "PBEsol": "wurtzite", "LDA": "wurtzite", "HSE06": "wurtzite"}, "changes": {"from": "ZnO, stress-free", "the layered hexagonal (held flat) phase's energy over the wurtzite phase's, in meV per formula unit": {"r²SCAN+rVV10": -11.3, "r²SCAN": -11.5, "PBEsol": -14.1, "LDA": -16.2, "HSE06": -12.5, "methods_agree_on_the_sign": "yes"}, "the rock salt phase's energy over the wurtzite phase's, in meV per formula unit": {"r²SCAN+rVV10": -20.7, "r²SCAN": -23.1, "PBEsol": -30.5, "LDA": -33.4, "HSE06": -27.4, "methods_agree_on_the_sign": "yes"}, "the zinc blende phase's energy over the wurtzite phase's, in meV per formula unit": {"r²SCAN+rVV10": 7.0, "r²SCAN": 6.9, "PBEsol": 6.5, "LDA": 6.9, "HSE06": 7.3, "methods_agree_on_the_sign": "yes"}, "the wurtzite phase's gap, in eV": {"r²SCAN+rVV10": 0.08, "r²SCAN": 0.08, "PBEsol": 0.09, "LDA": 0.09, "HSE06": 0.04, "methods_agree_on_the_sign": "yes"}, "the wurtzite phase's last filled and first empty levels, in eV": {"HSE06": [0.07, 0.12]}}, "phases": {"wurtzite": {"search": "PET-MAD relaxed 51 starts, of which 51 kept this phase, and r²SCAN+rVV10 refined 2.", "r²SCAN+rVV10": {"a_A": 3.214, "c_A": 5.173, "c_over_a": 1.609, "mean_u": 0.38, "least_and_most_buckling_of_a_column_A": [0.59, 0.71], "volume_per_cation_site_A3": 23.13, "by_element": {"Zn": {"coordination": 4.0, "bond_A": 1.965, "bader_charge_e": 1.29}, "Li": {"coordination": 4.0, "bond_A": 1.961, "bader_charge_e": 0.89}, "Al": {"coordination": 4.0, "bond_A": 1.786, "bader_charge_e": 2.56}, "O": {"coordination": 3.9, "bond_A": 1.953, "bader_charge_e": -1.32}}}, "r²SCAN": {"a_A": 3.224, "c_A": 5.189}, "PBEsol": {"a_A": 3.218, "c_A": 5.191}, "LDA": {"a_A": 3.177, "c_A": 5.13}, "gap_eV": {"r²SCAN+rVV10": 1.29, "r²SCAN": 1.34, "PBEsol": 0.81, "LDA": 0.9, "HSE06": 2.61}}, "layered hexagonal (held flat)": {"r²SCAN+rVV10": {"a_A": 3.4, "c_A": 4.421, "c_over_a": 1.3, "mean_u": 0.5, "least_and_most_buckling_of_a_column_A": [0.0, 0.0], "volume_per_cation_site_A3": 22.12, "by_element": {"Zn": {"coordination": 4.4, "bond_A": 2.02, "bader_charge_e": 1.31}, "Li": {"coordination": 4.1, "bond_A": 2.019, "bader_charge_e": 0.9}, "Al": {"coordination": 4.7, "bond_A": 1.863, "bader_charge_e": 2.58}, "O": {"coordination": 4.4, "bond_A": 2.01, "bader_charge_e": -1.35}}}, "r²SCAN": {"a_A": 3.406, "c_A": 4.445}, "PBEsol": {"a_A": 3.399, "c_A": 4.46}, "LDA": {"a_A": 3.359, "c_A": 4.397}, "gap_eV": {"r²SCAN+rVV10": 1.42, "r²SCAN": 1.47, "PBEsol": 0.94, "LDA": 1.05, "HSE06": 2.69}, "last_filled_and_first_empty_levels'_shifts_from_the_wurtzite_phase_eV": {"HSE06": [-0.03, 0.05]}}, "rock salt": {"search": "PET-MAD relaxed 51 starts, of which 51 kept this phase, and r²SCAN+rVV10 refined 2.", "r²SCAN+rVV10": {"a_A": 4.238, "volume_per_cation_site_A3": 19.03, "by_element": {"Zn": {"coordination": 5.9, "bond_A": 2.12, "bader_charge_e": 1.33}, "Al": {"coordination": 6.0, "bond_A": 1.947, "bader_charge_e": 2.58}, "Li": {"coordination": 6.0, "bond_A": 2.165, "bader_charge_e": 0.9}, "O": {"coordination": 5.8, "bond_A": 2.111, "bader_charge_e": -1.37}}}, "r²SCAN": {"a_A": 4.251}, "PBEsol": {"a_A": 4.249}, "LDA": {"a_A": 4.198}, "gap_eV": {"r²SCAN+rVV10": 1.74, "r²SCAN": 1.73, "PBEsol": 1.04, "LDA": 1.28, "HSE06": 2.94}, "last_filled_and_first_empty_levels'_shifts_from_the_wurtzite_phase_eV": {"HSE06": [-0.03, 0.29]}}, "zinc blende": {"search": "PET-MAD relaxed 51 starts, of which 51 kept this phase, and r²SCAN+rVV10 refined 2.", "r²SCAN+rVV10": {"a_A": 4.522, "volume_per_cation_site_A3": 23.12, "by_element": {"Zn": {"coordination": 4.0, "bond_A": 1.963, "bader_charge_e": 1.28}, "Al": {"coordination": 4.0, "bond_A": 1.782, "bader_charge_e": 2.56}, "Li": {"coordination": 3.9, "bond_A": 1.95, "bader_charge_e": 0.89}, "O": {"coordination": 3.9, "bond_A": 1.951, "bader_charge_e": -1.32}}}, "r²SCAN": {"a_A": 4.536}, "PBEsol": {"a_A": 4.531}, "LDA": {"a_A": 4.474}, "gap_eV": {"r²SCAN+rVV10": 1.14, "r²SCAN": 1.18, "PBEsol": 0.68, "LDA": 0.77, "HSE06": 2.39}, "last_filled_and_first_empty_levels'_shifts_from_the_wurtzite_phase_eV": {"HSE06": [0.08, -0.14]}}}, "r²SCAN+rVV10_structure_of_the_wurtzite_phase": {"cell_A": [[9.642, 0.0, 0.0], [0.0, 11.133, 0.0], [0.0, 0.0, 10.345]], "fractional_positions": {"Zn": "0.0013 0.9999 0.9988; 0.1683 0.2500 0.9987; 0.9994 0.1659 0.2488; 0.1677 0.4152 0.2505; 0.0044 0.9996 0.4995; 0.1714 0.2453 0.4995; 0.0011 0.1665 0.7495; 0.1707 0.4165 0.7482; 0.0015 0.4992 0.0002; 0.1675 0.7513 0.9992; 0.0014 0.6672 0.2515; 0.1694 0.9196 0.2550; 0.9997 0.4992 0.5031; 0.1668 0.7526 0.5021; 0.9992 0.6663 0.7516; 0.1705 0.9182 0.7452; 0.3333 0.0006 0.9949; 0.4995 0.2531 0.9944; 0.3357 0.1646 0.2509; 0.4987 0.4163 0.2493; 0.4958 0.2481 0.5047; 0.3374 0.1661 0.7450; 0.3360 0.4980 0.9984; 0.4997 0.7500 0.9997; 0.3327 0.6665 0.2507; 0.4988 0.9188 0.2542; 0.4983 0.7523 0.5009; 0.3349 0.6634 0.7497; 0.4970 0.9182 0.7459; 0.6654 0.0003 0.9980; 0.8328 0.2492 0.9985; 0.6655 0.1661 0.2493; 0.8335 0.4168 0.2500; 0.6610 0.0010 0.5006; 0.8327 0.2492 0.5018; 0.6626 0.1701 0.7482; 0.8289 0.4173 0.7509; 0.6636 0.4985 0.9969; 0.8331 0.7504 0.0007; 0.8322 0.9180 0.2523; 0.6645 0.4987 0.5051; 0.8331 0.7513 0.5010; 0.6659 0.6636 0.7522; 0.8327 0.9173 0.7500", "Li": "0.3340 0.0006 0.5005; 0.5011 0.4170 0.7496", "Al": "0.3332 0.4996 0.5024; 0.6661 0.6662 0.2519", "O": "0.9991 0.9976 0.1898; 0.1669 0.2501 0.1900; 0.0003 0.1688 0.4389; 0.1805 0.4244 0.4450; 0.9994 0.9996 0.6900; 0.1666 0.2507 0.6887; 0.0005 0.1669 0.9405; 0.1676 0.4176 0.9382; 0.0009 0.5004 0.1921; 0.1680 0.7503 0.1913; 0.9995 0.6657 0.4407; 0.1682 0.9147 0.4410; 0.0001 0.4991 0.6919; 0.1671 0.7476 0.6916; 0.9992 0.6671 0.9435; 0.1661 0.9160 0.9379; 0.3351 0.9981 0.1853; 0.5015 0.2529 0.1881; 0.3348 0.1674 0.4369; 0.4855 0.4261 0.4427; 0.3338 0.0006 0.6887; 0.5001 0.2545 0.6903; 0.3334 0.1672 0.9383; 0.5003 0.4186 0.9395; 0.3330 0.5011 0.1903; 0.5132 0.7414 0.1969; 0.3337 0.6519 0.4444; 0.4995 0.9135 0.4396; 0.3314 0.5014 0.6726; 0.5010 0.7482 0.6890; 0.3339 0.6662 0.9405; 0.5004 0.9142 0.9393; 0.6662 0.9988 0.1889; 0.8322 0.2517 0.1897; 0.6651 0.1693 0.4390; 0.8320 0.4179 0.4397; 0.6670 0.0008 0.6908; 0.8342 0.2504 0.6911; 0.6667 0.1663 0.9397; 0.8331 0.4178 0.9432; 0.6659 0.5141 0.1971; 0.8187 0.7422 0.1973; 0.6659 0.6654 0.4245; 0.8322 0.9175 0.4410; 0.6660 0.5011 0.6895; 0.8320 0.7493 0.6897; 0.6671 0.6670 0.9434; 0.8335 0.9155 0.9417"}}, "run_times": ["one phase's search with PET-MAD, and its r²SCAN+rVV10 relaxations in our DFT code, 6 runs (96 atoms): 104 to 224 s each on 8 vCPUs (AMD EPYC, AMD EPYC 9755, Intel Xeon).", "one route's r²SCAN+rVV10 relaxations and elastic bands in our DFT code, with starts and steps from PET-MAD (96 atoms): 619 s on 8 vCPUs (AMD EPYC 9755).", "r²SCAN+rVV10 single points in our DFT code, with a search for lower electronic states and Bader charges (96 atoms): 622 s on 8 vCPUs (AMD EPYC 9755).", "the phases, bands and saddle relaxed again in r²SCAN, in our DFT code, with steps from PET-MAD (96 atoms): 502 s on 8 vCPUs (AMD EPYC 9755).", "r²SCAN single points in our DFT code, with a search for lower electronic states (96 atoms): 180 s on 8 vCPUs (AMD EPYC 9755).", "the phases, bands and saddle relaxed again in PBEsol, in our DFT code, with steps from PET-MAD (96 atoms): 319 s on 8 vCPUs (AMD EPYC 9755).", "PBEsol single points in our DFT code, with a search for lower electronic states (96 atoms): 266 s on 8 vCPUs (AMD EPYC 9755).", "the phases, bands and saddle relaxed again in LDA, in our DFT code, with steps from PET-MAD (96 atoms): 485 s on 8 vCPUs (Intel Xeon 6975P-C).", "LDA single points in our DFT code, with a search for lower electronic states (96 atoms): 91 s on 8 vCPUs (AMD EPYC 9755).", "HSE06 single points in our DFT code, with a search for lower electronic states (96 atoms): 46 s on one H100."]}